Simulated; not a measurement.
{"formula": "C4H8CuN2O6", "space_group": "P2_1/c", "property": "effective masses", "method": {"name": "r²SCAN+rVV10 without spin–orbit coupling or phonons, as the bare bands' conductivity masses, averaged over each edge's carriers at 300 K", "program": "The DFT code and BoltzTraP2 26.3.1", "known_error": "We have no test on magnets or on bands as narrow as its electrons' and holes', whose masses depend strongly on the functional, and whose real carriers often hop as small polarons."}, "notes": ["The layers lie in the bc plane.", "A carrier's mass is the harmonic mean over directions.", "The distance to the next band is the least at one k-point, among the states within 0.1 eV of the edge.", "The moments are held in their order, which a real crystal may have lost at 300 K. Another order, even of nearly the same energy, can halve or double a heavy mass.", "Values are capped at 50 mₑ. A heavier mass is only rough, and the interpolation's noise can make it far too light.", "Coordinates of k are in the reciprocal axes of the conventional cell.", "The remaining notes are on the crystal's structure and ground state.", "r²SCAN binds monovalent Cu in oxides too weakly against divalent Cu and the metal, by about 0.1 eV for each Cu atom in our test against measurement. So it makes Cu₂O unstable against CuO and Cu, though the real one is stable.", "Without a U, the gap in r²SCAN+rVV10 of a compound with moments on an open d shell can be several times too narrow.", "r²SCAN+rVV10 can choose the wrong magnetic order, or give one to a crystal that really has none."], "caution": "Some of these results are doubtful; see the notes after them.", "values": {"electron_mass_mₑ": 11, "electron_masses_by_direction_mₑ": {"along b": 6.2, "along c": 9.8, "normal to the bc plane": "over 50"}, "electron_mass_within_layers_mₑ": 7.6, "electron_density_of_states_mass_mₑ": 9.2, "effective_density_of_conduction_states_at_300_K_per_cm3": 7e+20, "conduction_bottom_at": "zone-boundary point k = (0.5, 0.5, −0.5)", "distance_to_the_next_conduction_band_of_its_spin_eV": 2.24, "hole_mass_mₑ": 18, "hole_masses_by_direction_mₑ": {"at 6° from [10−1]": 15, "along b": 16, "at 8° from [101]": 27}, "hole_mass_within_layers_mₑ": 16, "hole_density_of_states_mass_mₑ": 10, "effective_density_of_valence_states_at_300_K_per_cm3": 8.1e+20, "valence_top_at": "zone-boundary point k = (0.5, 0.5, −0.5)", "distance_to_the_next_valence_band_of_its_spin_eV": 0.41}, "structure": {"cell": {"a": 7.595, "b": 7.839, "c": 7.84, "beta": 112.84}, "sites": [["N", "4e", 0.3695, 0.0905, 0.7575], ["H", "4e", 0.0945, 0.7237, 0.8204], ["H", "4e", 0.2645, 0.1342, 0.6393], ["H", "4e", 0.3369, 0.0357, 0.8599], ["H", "4e", 0.4243, 0.6846, 0.8245], ["Cu", "2a", 0, 0, 0], ["C", "4e", 0.0129, 0.2054, 0.293], ["C", "4e", 0.4493, 0.623, 0.7096], ["O", "4e", 0.076, 0.2305, 0.9531], ["O", "4e", 0.0705, 0.0642, 0.2589], ["O", "4e", 0.3141, 0.5883, 0.5622]], "relaxed_in": "r²SCAN+rVV10", "starting_structure": "a measured one from the Crystallography Open Database"}, "ground_state": {"method": "r²SCAN+rVV10", "program": "dft", "energy_above_hull_meV_per_atom": 155, "magnetic_order": "antiferromagnetic"}, "notes_on_the_results": {"notes": ["Electrons, whose edge lies at the zone-boundary point k = (0.5, 0.5, −0.5): 6.17 mₑ along b, 9.75 along c and 150 normal to the bc plane, with a harmonic mean of 11.1. Within the layers the mass runs from 6.17 mₑ along b to 9.75 along c, with a harmonic mean of 7.56. Their density-of-states mass, with all bands and valleys, is 9.18 mₑ. At the edge's own wavevector, the next band of its spin lies 2.60 eV higher. Among the states within 0.1 eV of the edge, that vertical distance falls to about 2.24 eV.", "The gap of these bands, 1.52 eV, is well under HSE06's, 4.32, but HSE06 can overstate the gaps of such compounds, so either may be the nearer."]}, "run_times": {"this_property": ["r²SCAN+rVV10 single point with band energies, 4 runs (42 atoms, 90 k-points, spin-polarised): from 49 s (bands at 68 k-points) to 97 s (bands at 281 k-points) on 16 vCPUs (AMD EPYC), summing to 5.5 min.", "BoltzTraP2, band interpolation and Boltzmann transport (42 atoms, 4 bands, 325 irreducible k-points): 3 s on 4 vCPUs (AMD EPYC).", "Together these used 89 vCPU-minutes."]}}